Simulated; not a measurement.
{"property": "hyperfine couplings of a paramagnetic defect, as ESR and ENDOR would see them", "host": "wurtzite ZnO", "formula": "ZnO", "defect": "Ag on a site of Zn", "symbol": "Ag_Zn", "charge": 1, "spin_S": "1", "method": "Every coupling is calculated by DFT, and not measured, in the plane-wave PAW program VASP 6.6.1 (a patched build), with the tensors as in Szász, Hornos, Marsman and Gali (Phys. Rev. B 88, 075202). Each is under its method's name: the screened hybrid HSE06; DD-PBE0, an unscreened hybrid with a share of 1/ε∞ = 0.229 of exact exchange (with ε∞ from r²SCAN in our DFT code); the meta-GGA r²SCAN; or the GGA PBEsol. With less exact exchange a trapped carrier tends to spread further. The cell has 140 sites, on r²SCAN's lattice from our DFT code, with the Γ point alone, a cutoff of 400 eV and the PAW files Ag_sv_GW, O and Zn_GW. The starting structure and the spin came from an earlier search over sites, shapes and spins, in r²SCAN and HSE06 in our DFT code. HSE06 relaxed it at that spin, aiming at forces under 0.05 eV/Å. Each method was then made self-consistent at that one structure and spin, from HSE06's orbitals. To show the one k-point's error, which is probably smaller in the hybrids, PBEsol was also run on a 2×2×2 Monkhorst–Pack mesh. The contact term includes VASP's perturbative term for the core's polarisation at Ag and O, which VASP finds with a GGA's potential in every method. It leaves out the frozen core's polarisation at Zn. No zero-field splitting is given, since this method can't give one for spins on heavier atoms or on separate anions. The calculation is scalar-relativistic, with no spin–orbit coupling, and so has no g shift and no orbital term. It has no vibrations either. Nuclear spins, moments and abundances are from EasySpin's table, after Stone (IAEA INDC(NDS)-0658 and 0650). For Zn the quadrupole moment is from Stone's later table (INDC(NDS)-0833).", "lab_check": "For transition-metal guests' own nuclei, the method missed its check against 28 measured couplings: HSE06's median error in a coupling's size was 39%, with 8 within 30%. DD-PBE0's was 39%, r²SCAN's 51% and PBEsol's 48%. Even the 16 d³ and d⁵ ions of V to Fe, which have little orbital moment, were all too small in size in HSE06, by 30 to 57%. The 5 d⁷ and d⁸ ions of Co, Ni and Cu, whose orbital term is left out, were all too large, by 15 to 216%. For nuclei other than transition-metal guests' own, the method passed its check against 73 measured couplings of 45 centres: HSE06's median error in a coupling's size was 7%, with 65 within 30%. DD-PBE0's was 7%, r²SCAN's 10% and PBEsol's 19%. HSE06's median error in 16 measured quadrupole couplings' sizes was 8%, and 58 of 71 centres had the point group of their source's model. Signs weren't checked, and many of the measured values were read from abstracts or from others' tables. Another 8 measured centres have no finished calculation.", "known_error": "In tests in HSE06 on a few centres, the largest coupling of the atom with the most spin changed by up to 7% in a cell twice as large (5 centres, in SiC, AlN, Si₃N₄ and HfO₂), by up to 3% with a higher cutoff and finer grids (9 centres), and by under 1% when relaxed further (10). In the first two of those tests, weaker couplings changed by up to 11% and 6%. All of those were at the Γ point. For five more centres in smaller cells of InGaZnO₄, In₂O₃ and ZnO, three of them at a mean-value point, the higher cutoff and finer grids changed none by over 4%. In narrower gaps the spin reaches further, and the errors are larger: for Se⁺ in Si, in PBEsol, 512 sites on a mesh changed the nearest Si's coupling by about 20%, and a weaker one by over a factor of two. Each PAW file was tested on a few small radicals or free ions, against all-electron X2C in PySCF in the same functional, with the coupling's operator by our own code. Each isotope below has VASP's error in a for the worst test with s-like spin, and for the worst with pure p or d spin, whose a comes from polarisation alone, where there was such a test. Those errors are percentages of the all-electron HSE06 value, and a positive one lies on the side away from zero. With p or d spin, much of r²SCAN's and PBEsol's difference from HSE06 in a is this error in the core's treatment, so b and the atoms' spins compare the functionals more fairly. The field gradients weren't tested in that way. Quadrupole couplings of B, Zn, Ga, Ge and In may be somewhat off. Searching 61 defects again, with three times the random moves, found a lower state at 7 of their 183 stable charges (4%).", "definitions": "Couplings are for H = S·A·I, with the state's whole spin S, and include the sign of the isotope's magnetic moment. The isotropic part a is the contact term. The axial part b is half of the dipolar principal value of largest size, so an axial tensor has a + 2b along its axis and a − b across it. At g = 2, 28.0 MHz splits a line by 1 mT. Vzz is the electric field gradient's principal value of largest size, and η is |Vxx − Vyy|/|Vzz|. In the methods other than HSE06, b and Vzz are from the principal values whose axes lie nearest to HSE06's. An atom's spin is the net spin, in electrons, of all the space that is nearer to it than to any other atom, so a vacancy's is shared among its neighbours. The parts by angular momentum are those within its PAW sphere, which misses much of a diffuse orbital and can take in some of a neighbour's. Places are in Å from the defect's middle. They and the axes are in the Cartesian frame of the primitive cell below. A small v is a vacancy.", "notes": ["In PBEsol on the mesh a level is partly filled, or a filled one lies above an empty one, so there the state isn't a gapped ground state at this spin.", "Spin lies in the d shell of Ag. Except in high-spin d⁵ and octahedral d³, the missing orbital term can change its couplings by up to a factor of three, or even their sign."], "structure_in_HSE06": {"in_words": "One Ag lies on a 4-fold site of Zn, with 4 O at 2.08 to 2.13 Å.", "atoms_as_element_x_y_z_spin": ["Ag 0.00 0.00 0.00 0.60", "O 0.21 -2.01 -0.52 0.19", "O -1.64 1.18 -0.53 0.19", "O 0.12 0.06 2.12 0.40", "O 1.79 1.03 -0.51 0.40"]}, "spin_on_all_atoms_by_element": {"HSE06": {"Ag": 0.6, "O": 1.36, "Zn": 0.04}, "DD-PBE0": {"Ag": 0.6, "O": 1.35, "Zn": 0.05}, "r²SCAN": {"Ag": 0.54, "O": 1.33, "Zn": 0.14}, "PBEsol": {"Ag": 0.49, "O": 1.3, "Zn": 0.2}, "PBEsol on the mesh": {"Ag": 0.51, "O": 1.29, "Zn": 0.2}}, "isotopes": {"¹⁰⁷Ag": {"I": "1/2", "γ/2π_MHz/T": -1.731, "natural_abundance_percent": 51.839, "tests_on_radicals": {"with pure d spin": {"all_electron_a_in_HSE06_MHz": 108, "VASP's_error_percent": {"HSE06": 2}}, "with s-like spin": {"all_electron_a_in_HSE06_MHz": -1759, "VASP's_error_percent": {"HSE06": 1, "r²SCAN": 1, "PBEsol": 0}}, "VASP's_error_in_b_in_HSE06_percent": 1}}, "¹⁷O": {"I": "5/2", "γ/2π_MHz/T": -5.774, "Q_barn": -0.0256, "natural_abundance_percent": 0.038, "tests_on_radicals": {"with s-like spin": {"all_electron_a_in_HSE06_MHz": -275, "VASP's_error_percent": {"HSE06": 3, "r²SCAN": 15, "PBEsol": 6}}, "with pure p spin": {"all_electron_a_in_HSE06_MHz": -58.8, "VASP's_error_percent": {"HSE06": 5, "r²SCAN": 69, "PBEsol": 19}}, "VASP's_error_in_b_in_HSE06_percent": 2}}, "⁶⁷Zn": {"I": "5/2", "γ/2π_MHz/T": 2.669, "Q_barn": 0.122, "natural_abundance_percent": 4.1, "tests_on_radicals": {"with s-like spin": {"all_electron_a_in_HSE06_MHz": 577, "VASP's_error_percent": {"HSE06": -2, "r²SCAN": -1, "PBEsol": 0}}, "VASP's_error_in_b_in_HSE06_percent": 3}}}, "about_the_shells": "No symmetry was imposed on the runs. The approximate point group has those of the crystal's operations that keep the nearby atoms within 0.07 Å (0.2 Å in a flexible network, if its bonds match), and the main spins and their couplings within 15%, in HSE06 or on a mesh if one was run. Spins and tensors are averaged over it, since the supercell and its k-point often have less symmetry than the defect. Where they split like nuclei by more than that, the group found is too low. A shell is the nuclei of one element that lie about as far from the defect's middle and whose principal values match within about 5% of the largest, by symmetry or by chance. Its values are their mean, and its place, neighbours and axis are those of one of them. Only the defect's own atoms, those with the most spin and the most strongly coupled are given, and none that lies nearly as close to the defect's image in the next cell. The values are for one frozen structure, whose spin can be gathered on fewer atoms than ESR finds. A real centre that hops or tunnels between like distortions shows their average, and one on another of the host's sites may differ.", "approximate_point_group": "Cs", "shells": [{"nucleus": "¹⁰⁷Ag", "count": 1, "role": "the defect's own and the one with the most spin in HSE06", "place_Å": "0.00 0.00 0.00", "neighbours": "4 O at 2.08 to 2.13 Å", "spin_on_each_atom": {"HSE06": 0.604, "DD-PBE0": 0.603, "r²SCAN": 0.535, "PBEsol": 0.493, "PBEsol on the mesh": 0.509}, "spin_in_its_sphere_in_HSE06": {"s": -0.013, "p": 0.01, "d": 0.587, "f": 0.001}, "isotropic_a_MHz": {"HSE06": 97.3, "DD-PBE0": 93.0, "r²SCAN": 55.3, "PBEsol": 27.9, "PBEsol on the mesh": 30.6}, "core's_part_of_a_in_HSE06_MHz": 12.1, "axial_b_MHz": {"HSE06": -4.08, "DD-PBE0": -4.09, "r²SCAN": -3.72, "PBEsol": -2.95, "PBEsol on the mesh": -2.68}, "principal_values_in_HSE06_MHz": [102, 101, 89.1], "axis_of_b_in_HSE06": "-0.42 -0.24 0.88"}, {"nucleus": "¹⁷O", "count": 2, "place_Å": "0.12 0.06 2.12", "from_the_nearest_atom_with_the_most_spin_Å": 2.13, "neighbours": "3 Zn at 2.02 Å and 1 Ag at 2.13 Å", "spin_on_each_atom": {"HSE06": 0.402, "DD-PBE0": 0.396, "r²SCAN": 0.296, "PBEsol": 0.245, "PBEsol on the mesh": 0.254}, "spin_in_its_sphere_in_HSE06": {"s": 0.009, "p": 0.35}, "isotropic_a_MHz": {"HSE06": -26.1, "DD-PBE0": -24.8, "r²SCAN": -29.1, "PBEsol": -13.9, "PBEsol on the mesh": -13.6}, "core's_part_of_a_in_HSE06_MHz": 28.6, "axial_b_MHz": {"HSE06": -31.7, "DD-PBE0": -31.1, "r²SCAN": -22.2, "PBEsol": -16.5, "PBEsol on the mesh": -17.1}, "principal_values_in_HSE06_MHz": [-89.4, 7.03, 4.09], "axis_of_b_in_HSE06": "-0.01 -0.01 1.00", "quadrupole_coupling_eQVzz/h_MHz": {"HSE06": -7.35, "DD-PBE0": -7.18, "r²SCAN": -4.53, "PBEsol": -3.19, "PBEsol on the mesh": -3.35}, "η_in_HSE06": 0.02}, {"nucleus": "¹⁷O", "count": 2, "place_Å": "-1.64 1.18 -0.53", "from_the_nearest_atom_with_the_most_spin_Å": 2.09, "neighbours": "3 Zn at 1.95 to 2.00 Å and 1 Ag at 2.09 Å", "spin_on_each_atom": {"HSE06": 0.195, "DD-PBE0": 0.195, "r²SCAN": 0.179, "PBEsol": 0.169, "PBEsol on the mesh": 0.177}, "spin_in_its_sphere_in_HSE06": {"s": 0.004, "p": 0.172}, "isotropic_a_MHz": {"HSE06": -11.9, "DD-PBE0": -11.2, "r²SCAN": -15.0, "PBEsol": -6.37, "PBEsol on the mesh": -6.89}, "core's_part_of_a_in_HSE06_MHz": 14.2, "axial_b_MHz": {"HSE06": -13.3, "DD-PBE0": -13.2, "r²SCAN": -10.8, "PBEsol": -9.07, "PBEsol on the mesh": -9.44}, "principal_values_in_HSE06_MHz": [-38.4, 4.87, -2.02], "axis_of_b_in_HSE06": "0.89 -0.04 0.46", "quadrupole_coupling_eQVzz/h_MHz": {"HSE06": -2.56, "DD-PBE0": -2.52, "r²SCAN": -1.8, "PBEsol": -1.37, "PBEsol on the mesh": -1.43}, "η_in_HSE06": 0.17}, {"nucleus": "⁶⁷Zn", "count": 2, "place_Å": "1.73 2.93 0.14", "from_the_nearest_atom_with_the_most_spin_Å": 3.41, "neighbours": "4 O at 1.95 to 2.01 Å", "spin_on_each_atom": {"HSE06": 0.004, "DD-PBE0": 0.005, "r²SCAN": 0.009, "PBEsol": 0.011, "PBEsol on the mesh": 0.012}, "spin_in_its_sphere_in_HSE06": {"s": -0.003, "p": -0.002, "d": 0.01}, "isotropic_a_MHz": {"HSE06": -5.88, "DD-PBE0": -5.8, "r²SCAN": -5.77, "PBEsol": -3.97, "PBEsol on the mesh": -4.09}, "axial_b_MHz": {"HSE06": -0.63, "DD-PBE0": -0.65, "r²SCAN": -0.76, "PBEsol": -0.72, "PBEsol on the mesh": -0.75}, "principal_values_in_HSE06_MHz": [-7.14, -5.47, -5.03], "axis_of_b_in_HSE06": "0.45 -0.24 0.86", "quadrupole_coupling_eQVzz/h_MHz": {"HSE06": 9.22, "DD-PBE0": 9.14, "r²SCAN": 7.07, "PBEsol": 6.39, "PBEsol on the mesh": 6.7}, "η_in_HSE06": 0.26}, {"nucleus": "⁶⁷Zn", "count": 1, "place_Å": "1.75 1.01 -2.54", "from_the_nearest_atom_with_the_most_spin_Å": 3.24, "neighbours": "4 O at 1.95 to 2.03 Å", "spin_on_each_atom": {"HSE06": 0.003, "DD-PBE0": 0.004, "r²SCAN": 0.007, "PBEsol": 0.009, "PBEsol on the mesh": 0.009}, "spin_in_its_sphere_in_HSE06": {"s": -0.003, "p": -0.002, "d": 0.008}, "isotropic_a_MHz": {"HSE06": -5.51, "DD-PBE0": -5.46, "r²SCAN": -5.4, "PBEsol": -3.84, "PBEsol on the mesh": -3.84}, "axial_b_MHz": {"HSE06": 0.52, "DD-PBE0": 0.53, "r²SCAN": 0.6, "PBEsol": 0.54, "PBEsol on the mesh": 0.52}, "principal_values_in_HSE06_MHz": [-6.08, -5.99, -4.48], "axis_of_b_in_HSE06": "0.47 0.27 0.84", "quadrupole_coupling_eQVzz/h_MHz": {"HSE06": 12.3, "DD-PBE0": 12.2, "r²SCAN": 10.2, "PBEsol": 9.31, "PBEsol on the mesh": 9.41}, "η_in_HSE06": 0.18}, {"nucleus": "⁶⁷Zn", "count": 3, "place_Å": "1.78 1.03 2.74", "from_the_nearest_atom_with_the_most_spin_Å": 3.42, "neighbours": "4 O at 1.95 to 2.02 Å", "spin_on_each_atom": {"HSE06": 0.003, "DD-PBE0": 0.003, "r²SCAN": 0.007, "PBEsol": 0.01, "PBEsol on the mesh": 0.01}, "spin_in_its_sphere_in_HSE06": {"s": -0.002, "p": -0.002, "d": 0.008}, "isotropic_a_MHz": {"HSE06": -4.99, "DD-PBE0": -4.92, "r²SCAN": -5.18, "PBEsol": -3.55, "PBEsol on the mesh": -3.85}, "axial_b_MHz": {"HSE06": -0.5, "DD-PBE0": -0.51, "r²SCAN": -0.61, "PBEsol": -0.57, "PBEsol on the mesh": -0.6}, "principal_values_in_HSE06_MHz": [-5.99, -4.72, -4.27], "axis_of_b_in_HSE06": "-0.50 0.87 0.00", "quadrupole_coupling_eQVzz/h_MHz": {"HSE06": 9.77, "DD-PBE0": 9.72, "r²SCAN": 8.25, "PBEsol": 7.45, "PBEsol on the mesh": 7.65}, "η_in_HSE06": 0.44}, {"nucleus": "⁶⁷Zn", "count": 2, "place_Å": "-3.17 0.09 0.13", "from_the_nearest_atom_with_the_most_spin_Å": 3.17, "neighbours": "4 O at 1.95 to 1.99 Å", "spin_on_each_atom": {"HSE06": 0.006, "DD-PBE0": 0.007, "r²SCAN": 0.011, "PBEsol": 0.014, "PBEsol on the mesh": 0.014}, "spin_in_its_sphere_in_HSE06": {"s": -0.002, "p": -0.001, "d": 0.009}, "isotropic_a_MHz": {"HSE06": -4.28, "DD-PBE0": -4.23, "r²SCAN": -4.82, "PBEsol": -3.36, "PBEsol on the mesh": -3.17}, "axial_b_MHz": {"HSE06": -0.57, "DD-PBE0": -0.6, "r²SCAN": -0.79, "PBEsol": -0.8, "PBEsol on the mesh": -0.81}, "principal_values_in_HSE06_MHz": [-5.43, -4.01, -3.4], "axis_of_b_in_HSE06": "0.00 0.60 0.80", "quadrupole_coupling_eQVzz/h_MHz": {"HSE06": 6.43, "DD-PBE0": 6.48, "r²SCAN": 6.24, "PBEsol": 5.89, "PBEsol on the mesh": 5.95}, "η_in_HSE06": 0.57}, {"nucleus": "¹⁷O", "count": 2, "place_Å": "4.97 1.00 -0.50", "from_the_nearest_atom_with_the_most_spin_Å": 5.1, "neighbours": "4 Zn at 1.95 to 1.98 Å", "spin_on_each_atom": {"HSE06": 0.019, "DD-PBE0": 0.019, "r²SCAN": 0.025, "PBEsol": 0.024, "PBEsol on the mesh": 0.024}, "spin_in_its_sphere_in_HSE06": {"p": 0.018}, "isotropic_a_MHz": {"HSE06": -1.08, "DD-PBE0": -1.02, "r²SCAN": -1.79, "PBEsol": -0.9, "PBEsol on the mesh": -0.91}, "core's_part_of_a_in_HSE06_MHz": 1.45, "axial_b_MHz": {"HSE06": -1.74, "DD-PBE0": -1.77, "r²SCAN": -2.15, "PBEsol": -1.89, "PBEsol on the mesh": -1.82}, "principal_values_in_HSE06_MHz": [-4.56, 0.68, 0.64], "axis_of_b_in_HSE06": "0.97 0.22 -0.11", "quadrupole_coupling_eQVzz/h_MHz": {"HSE06": -0.52, "DD-PBE0": -0.53, "r²SCAN": -0.55, "PBEsol": -0.47, "PBEsol on the mesh": -0.46}, "η_in_HSE06": 0.38}], "agreement_between_methods": {"about": "Each is against HSE06. The overlap is 1 − Σ|s − s′|/Σ(|s| + |s′|) over all atoms, and is 1 where their spins are the same. The counts and the mean are over the shells above that have a principal value of 5 MHz or more in HSE06, and the mean is of the changes' sizes, in the principal value whose axis lies nearest to that of HSE06's largest. DD-PBE0 has nearly HSE06's share of exact exchange in this host, so their agreement is little test.", "DD-PBE0": {"overlap_of_the_atoms'_spins": 0.99, "shells_with_the_same_sign_of_a": "7 of 7", "same_strongest_shell": true, "mean_change_in_the_largest_principal_value_percent": 2}, "r²SCAN": {"overlap_of_the_atoms'_spins": 0.85, "shells_with_the_same_sign_of_a": "7 of 7", "same_strongest_shell": false, "mean_change_in_the_largest_principal_value_percent": 13}, "PBEsol": {"overlap_of_the_atoms'_spins": 0.76, "shells_with_the_same_sign_of_a": "7 of 7", "same_strongest_shell": false, "mean_change_in_the_largest_principal_value_percent": 34}}, "host_crystal": {"space_group": "P6_3mc", "primitive_cell_Å": ["3.2354 0.0000 0.0000", "-1.6177 2.8020 0.0000", "0.0000 0.0000 5.2115"], "supercell_matrix": [[2, 4, -1], [1, -3, -1], [-4, -3, -1]], "nearest_image_Å": 12.4}, "run_times": ["a rough start in PBEsol or PBEsol+U, an HSE06 relaxation, and the couplings in HSE06 and then in the three other methods, and in PBEsol on a mesh, in VASP (140 atoms): 6,553 s on 32 vCPUs (AMD EPYC)."]}